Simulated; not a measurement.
{"formula": "KPaPd2Sb2", "space_group": "P-3m1", "property": "refractive index and optical absorption", "method": {"name": "r²SCAN+rVV10 by independent particles, moved to HSE06's gap, without excitons, local fields, phonons or spin–orbit coupling", "program": "dft"}, "notes": ["The remaining notes are on the crystal's structure and ground state.", "Few compounds of Pa have been made, so a missing competing phase is likelier than usual.", "The ground state's two gaps alone don't show whether spin–orbit coupling has inverted the bands.", "Without spin–orbit coupling, a narrow gap in r²SCAN+rVV10 of a compound of Sb, Te, Hg or Tl can be too wide as well as too narrow."], "caution": "Some of these results are doubtful; see the notes after them.", "structure": {"cell": {"a": 4.534, "c": 8.797}, "sites": [["K", "1a", 0, 0, 0], ["Pa", "1b", 0, 0, 0.5], ["Pd", "2d", "1/3", "2/3", 0.3229], ["Sb", "2d", "1/3", "2/3", 0.7221]], "relaxed_in": "r²SCAN+rVV10", "starting_structure": "a calculated one from the Alexandria database"}, "values": {"refractive_index_at_589_nm": null, "onset_of_direct_absorption_at_1_per_μm_eV": null}, "ground_state": {"method": "r²SCAN+rVV10", "program": "dft", "energy_above_hull_meV_per_atom": 14, "magnetic_order": "none"}, "notes_on_the_results": {"notes": ["The unshifted direct gap is under 0.15 eV. The dipoles grow as one over that gap, and a shift doesn't shrink them, so the absorption near the edge can be far too high. So none of the figures in these notes is given as a value.", "Optical spectrum by independent particles, in the DFT code with r²SCAN+rVV10, without excitons, local fields, phonons or spin–orbit coupling. Every transition is moved up by 0.48 eV, which makes the least direct gap 0.60 eV, as in HSE06. The band gap in HSE06 is 0.47 eV, and without phonons nothing is absorbed between the two.", "The transition across r²SCAN+rVV10's least direct gap, at A, is allowed: its Kane energy 2|p|²/m is 1.30 eV, as a mean over polarisations (2.0 across c and 0.00 along c). That is summed over the 4 transitions within about 0.03 eV of the lowest.", "Averaged over polarisations, absorption reaches 1 per μm (10⁴ cm⁻¹) at 0.61 eV, which is 0.14 eV above the band gap of 0.47 eV, and 10 per μm at 0.74 eV. At 589 nm (2.10 eV) it is 32 per μm.", "Some polarisation reaches 1 per μm at 0.60 eV, and at 1.02 eV all of them do, a spread of 0.42 eV. By axis, it is first reached at 0.60 eV across c and 1.02 eV along c.", "Up to 8 eV, the mean ε₂, smoothed by 0.1 eV, has peaks of 21 at 1.5 eV, 15 at 2.6 eV, 10 at 3.7 eV and 13 at 4.3 eV.", "With the ions held, the mean permittivity is 20.06 in the static limit, for a long-wave index of 4.48 and a birefringence of 1.325. At 589 nm the mean refractive index is 3.32 (3.49 across c and 3.05 along c), with a birefringence of 0.440. That photon's energy lies above the direct gap, so the index there is the real part of a complex one, and can change fast with the wavelength. The mean index rises by 0.7317 from 656 to 486 nm, for an Abbe number of 3.2, which doesn't count, since the crystal absorbs at or near those wavelengths.", "Sunlight (AM1.5G) offers 66.8 mA/cm² above the band gap of 0.47 eV, of which a film 500 nm thick on a mirror, with no reflection at its front, absorbs 61.9 by direct transitions. With only the radiative loss of a perfect absorber with that gap, the film's efficiency would be 12.0%.", "The shift exceeds the gap that it corrects, so the strength of the absorption near the edge is uncertain. With Pa, spin–orbit coupling could lower the edge by anything from almost nothing to about 1.2 eV, and no value from this spectrum is corrected for that. If p, d or f levels of Pa and Sb form a band edge, spin–orbit coupling mixes them, which can shrink the spread between polarisations. r²SCAN+rVV10 misplaces the f levels of Pa, so the transitions from or to them are unreliable."], "on_the_method": {"known_error": "Our tests don't cover a spectrum that fails its checks."}}, "run_times": {"this_property": ["HSE06 single point with band energies, 2 runs (6 atoms, 108 k-points): 87 s (bands at 5 k-points) and 1.7 min (bands at 4 k-points) on 16 vCPUs (Intel Xeon).", "r²SCAN+rVV10 single point with independent-particle optics (6 atoms, 450 k-points, 95 bands, k·p interpolation between the k-points): 77 s on 4 vCPUs (Intel Xeon).", "r²SCAN+rVV10 single point with independent-particle optics (6 atoms, 450 k-points, 1 k-point for the optics, 31 empty bands): 54 s on 4 vCPUs (Intel Xeon).", "Together these used 60 vCPU-minutes."]}}